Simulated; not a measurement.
{"formula": "RbLiBaF4", "space_group": "Cmcm", "property": "electric field gradients and quadrupole couplings", "method": {"name": "r²SCAN", "program": "dft", "known_error": "In our tests on 74 crystals, 83 quadrupole couplings of various elements lay typically 10% from the measured ones, and within 25% four times in five, though small ones can be far off."}, "notes": ["The gradients are for atoms at rest. Vzz is the tensor's principal value of largest size. A coupling is the size of eQVzz/h, for the isotope's tabulated quadrupole moment Q (Stone, IAEA, INDC(NDS)-0833, 2021). A site's number counts its element's sites in the structure's order.", "The remaining notes are on the crystal's structure and ground state.", "The gap of a halide in r²SCAN is typically 25 to 35% too narrow, by our tests."], "caution": "Some of these results are doubtful; see the notes after them.", "values": {"sites": {"Rb": {"Vzz_1e21_V_per_m2": 1.05, "asymmetry": 0.15, "isotope": "87Rb", "quadrupole_coupling_size_MHz": 3.38, "highest_NQR_line_MHz": 1.7}, "Li": {"Vzz_1e21_V_per_m2": 0.121, "asymmetry": 0.23, "Vzz_axis": "along b (towards a neighbouring F)", "isotope": "7Li", "quadrupole_coupling_size_MHz": 0.117, "highest_NQR_line_MHz": 0.059}, "Ba": {"Vzz_1e21_V_per_m2": -8.29, "asymmetry": 0.34, "isotope": "137Ba", "quadrupole_coupling_size_MHz": 47.3, "highest_NQR_line_MHz": 24.1}, "F1": {"Vzz_1e21_V_per_m2": 1.34, "asymmetry": 0.51}, "F2": {"Vzz_1e21_V_per_m2": 1.56, "asymmetry": 0.99}, "F3": {"Vzz_1e21_V_per_m2": -2.16, "asymmetry": 0.17}}}, "structure": {"cell": {"a": 5.595, "b": 14.134, "c": 5.564}, "sites": [["Rb", "4c", 0, 0.1042, 0.25], ["Li", "4c", 0, 0.7651, 0.25], ["Ba", "4c", 0, 0.3783, 0.25], ["F", "4c", 0, 0.5659, 0.25], ["F", "4c", 0, 0.904, 0.25], ["F", "8d", 0.25, 0.25, 0]], "relaxed_in": "r²SCAN", "starting_structure": "a calculated one from the Alexandria database"}, "ground_state": {"method": "r²SCAN", "program": "dft", "energy_above_hull_meV_per_atom": 22, "magnetic_order": "none"}, "notes_on_the_results": {"notes": ["Where the asymmetry is near 1, Vzz's sign and axis say little."]}, "run_times": {"this_property": ["r²SCAN single point with electric field gradients (14 atoms, 200 k-points): 26 s on 4 vCPUs (Intel Xeon)."]}}